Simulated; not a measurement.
{"formula": "P", "space_group": "Amm2", "property": "Bader charges", "method": {"name": "r²SCAN+rVV10, with Bader's analysis of the density", "program": "our DFT code", "known_error": "In our tests on over 100 crystals, our DFT code's and VASP's mean charges of an element differed by 0.01 e in the median, and by about 0.3 e at most, in perchlorates, where our DFT code's match a calculation with all the electrons."}, "notes": ["Sites are numbered by element in the order of the structure's list, and are given only where an element's atoms differ by 0.05 e or more.", "A Bader charge is not an oxidation state: in a salt it's usually smaller, and in an alloy it also counts how the atoms share the space.", "Our own script averages the atoms' charges, and gives any maximum of the density on a bond between two like atoms of a non-metal or metalloid to those atoms."], "caution": "The crystal's structure or ground state is in some doubt; see the notes after the results.", "values": {"mean_charges_e": {"P": 0.0}, "charges_of_unlike_sites_e": {"P1": -0.01, "P2": -0.09, "P3": -0.01, "P4": 0.06}, "mean_basin_volumes_Å3": {"P": 21.4}}, "structure": {"cell": {"a": 3.251, "b": 9.983, "c": 7.926}, "sites": [["P", "2a", 0, 0, 0], ["P", "2b", 0.5, 0, 0.1762], ["P", "4d", 0, 0.1173, 0.5223], ["P", "4e", 0.5, 0.1759, 0.3511]], "relaxed_in": "r²SCAN+rVV10", "starting_structure": "a calculated one from the Alexandria database"}, "ground_state": {"method": "r²SCAN+rVV10", "program": "our DFT code", "energy_above_hull_meV_per_atom": 61, "magnetic_order": "none"}, "notes_on_the_results": {"notes": ["The remaining notes are on the crystal's structure and ground state.", "The crystal's relaxation moved far from the starting structure.", "The crystal lies 61 meV per atom above another structure of this formula, in space group P2/c, whose strongest bonds, judged by their lengths, form layers.", "At its size, the gap in r²SCAN+rVV10 is typically 20 to 40% too narrow, by our tests, and can be under half the real one."]}, "run_times": {"this_property": ["Our DFT code, r²SCAN+rVV10 single point with Bader charges (6 atoms, 300 k-points): 16 s on 4 vCPUs (AMD EPYC)."]}}